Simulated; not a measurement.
{"material": "LuNiC2", "structure_type": "space group Amm2", "space_group": "Amm2 (38)", "method": "Plane-wave PAW DFT, on a perfect, fully ordered crystal. r²SCAN, PBEsol and RPBE each relaxed it at 0 K within its space group, and searched its primitive cell for a lower electronic or magnetic state. Each keeps its own lattice. The main method is r²SCAN, whose lattice and moments any further method takes, with no such search. Spin–orbit coupling is left out unless it's named. The linearised Boltzmann equation was solved with harmonic phonons and their couplings from density-functional perturbation theory. It leaves out thermal expansion, anharmonicity, defects, and scattering by other electrons or by spins. A mean resistivity is that of the mean conductivity. A mean free path is the Fermi surface's ρλ over the resistivity, unless it's weighted by the current.", "lab_check": "This method missed its lab check. At room temperature the main method differed from the measured phonon-limited resistivities of 10 compounds by a factor of 1.6 on average (7 too low). Studies of one compound can differ by 70%. It differed from 16 less certain values, most of which include defects' resistance, by a factor of 1.9 on average (15 too low).", "conventional_cell_by_method": {"r²SCAN": {"a_A": 3.4606, "b_A": 4.4556, "c_A": 5.9227}, "PBEsol": {"a_A": 3.4145, "b_A": 4.4539, "c_A": 5.8803}, "RPBE": {"a_A": 3.5184, "b_A": 4.5185, "c_A": 6.0037}}, "primitive_cell_in_r²SCAN": {"vectors_A": [[3.4606, 0.0, 0.0], [0.0, 2.2278, 2.9613], [0.0, -2.2278, 2.9613]], "fractional_sites": [["Lu", 0.0, 0.0001, 0.0001], ["Ni", 0.5, 0.3908, 0.3908], ["C", 0.5, 0.8542, 0.5463], ["C", 0.5, 0.5463, 0.8542]]}, "doubts": ["Some of these results are doubtful; see the notes after them."], "no_result_at_295_K": {"r²SCAN": "Its harmonic phonons have imaginary modes, of up to 11i meV, beside which the resistivity has no converged value. With any such modes left out, the bulk's mean came to 74 µΩ cm at 295 K, which may be far off.", "PBEsol": "Its harmonic phonons have imaginary modes, of up to 8.3i meV, beside which the resistivity has no converged value. With any such modes left out, the bulk's mean came to 87.4 µΩ cm at 295 K, which may be far off.", "RPBE": "Its harmonic phonons have imaginary modes, of up to 9.4i meV, beside which the resistivity has no converged value. With any such modes left out, the bulk's mean came to 82 µΩ cm at 295 K, which may be far off.", "r²SCAN with spin–orbit coupling": "Its harmonic phonons have imaginary modes, of up to 11i meV, beside which the resistivity has no converged value. With any such modes left out, the bulk's mean came to 71.3 µΩ cm at 295 K, which may be far off."}, "no_result_at_373_K": {"r²SCAN": "Its harmonic phonons have imaginary modes, of up to 10i meV, beside which the resistivity has no converged value. With any such modes left out, the bulk's mean came to 96.9 µΩ cm at 373 K, which may be far off.", "PBEsol": "Its harmonic phonons have imaginary modes, of up to 8i meV, beside which the resistivity has no converged value. With any such modes left out, the bulk's mean came to 114 µΩ cm at 373 K, which may be far off.", "RPBE": "Its harmonic phonons have imaginary modes, of up to 9.1i meV, beside which the resistivity has no converged value. With any such modes left out, the bulk's mean came to 106 µΩ cm at 373 K, which may be far off.", "r²SCAN with spin–orbit coupling": "Its harmonic phonons have imaginary modes, of up to 11i meV, beside which the resistivity has no converged value. With any such modes left out, the bulk's mean came to 93.4 µΩ cm at 373 K, which may be far off."}, "no_result_at_673_K": {"r²SCAN": "Its harmonic phonons have imaginary modes, of up to 8.6i meV, beside which the resistivity has no converged value. With any such modes left out, the bulk's mean came to 183 µΩ cm at 673 K, which may be far off.", "PBEsol": "Its harmonic phonons have imaginary modes, of up to 6.2i meV, beside which the resistivity has no converged value. With any such modes left out, the bulk's mean came to 205 µΩ cm at 673 K, which may be far off.", "RPBE": "Its harmonic phonons have imaginary modes, of up to 7.1i meV, beside which the resistivity has no converged value. With any such modes left out, the bulk's mean came to 198 µΩ cm at 673 K, which may be far off.", "r²SCAN with spin–orbit coupling": "Its harmonic phonons have imaginary modes, of up to 8.8i meV, beside which the resistivity has no converged value. With any such modes left out, the bulk's mean came to 177 µΩ cm at 673 K, which may be far off."}, "notes_on_the_results": {"doubts": ["In PBEsol the program warned that its phonons hadn't converged with their meshes.", "Its lattice has imaginary harmonic phonons at 295 K in r²SCAN, PBEsol, RPBE and r²SCAN with spin–orbit coupling, of up to 11i meV. Whether the real crystal keeps this structure wasn't calculated."]}, "run_times": ["r²SCAN relaxation of the crystal, with a search for lower electronic states, in the DFT code (4 atoms): 128 s on 32 vCPUs (AMD EPYC 9755).", "PBEsol relaxation of the crystal, with a search for lower electronic states, in the DFT code (4 atoms): 80 s on 32 vCPUs (Intel Xeon).", "RPBE relaxation of the crystal, with a search for lower electronic states, in the DFT code (4 atoms): 70 s on 32 vCPUs (Intel Xeon).", "r²SCAN phonons and phonon-limited resistivity, in the DFT code, 3 runs (4 atoms): 1,067 to 7,654 s each on 32 vCPUs (AMD EPYC, Intel Xeon).", "PBEsol phonons and phonon-limited resistivity, in the DFT code, 2 runs (4 atoms): 669 to 791 s each on 32 vCPUs (Intel Xeon).", "RPBE phonons and phonon-limited resistivity, in the DFT code, 2 runs (4 atoms): 960 to 1,304 s each on 32 vCPUs (AMD EPYC 9755, Intel Xeon).", "r²SCAN with spin–orbit coupling phonons and phonon-limited resistivity, in the DFT code, 2 runs (4 atoms): 6,361 to 9,649 s each on 32 vCPUs (Intel Xeon)."]}